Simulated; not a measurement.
{"formula": "MnGa2Cl8", "space_group": "Pc", "property": "magnetic ordering temperature, exchange couplings and magnons", "method": {"name": "r²SCAN+U+rVV10 (U = 1.7 eV on Mn) fit to collinear orders' energies, with a classical Monte Carlo", "program": "The DFT code and UppASD 6.0.2", "known_error": "On oxides and fluorides with a U it was mostly too low, and came within a quarter of the measured ordering temperature for 7 of 9 in our first test but only 1 of 11 in a second, where it gave 0.1 to 2 times the measured one, and it was far too high for a ferromagnetic iodide."}, "notes": ["These values belong to the calculated collinear order, which may well not be the real one, and another order would have others.", "The couplings are from the energies of collinear orders, with the relaxed crystal held. 11 runs were made, in cells of up to 44 atoms. The k-meshes have 8 to 18 points.", "The model leaves out anisotropy, which can hold a collinear order against a small gain.", "The Curie–Weiss temperature is much rougher than an ordering temperature, and can have the wrong sign where couplings compete.", "A coupling's neighbours are the number of such pairs that an atom of its first site has, on average.", "With the same couplings, quantum spins S would have mean-field and Curie–Weiss temperatures (S + 1)/S times as large as these classical ones.", "With a U the couplings and magnons may still be too strong. Classical spins order too low, which can hide that in the temperature.", "The remaining notes are on the crystal's structure and ground state.", "In our tests on five chlorides and bromides, the gap in r²SCAN with a U was up to 1.5 eV too narrow.", "r²SCAN+U+rVV10 can choose the wrong magnetic order, or give one to a crystal that really has none."], "caution": "Some of these results are doubtful; see the notes after them.", "values": {"curie_temperature_K": null, "mean_field_temperature_K": null, "curie_weiss_temperature_K": -0.94, "model_keeps_the_order": false, "magnon_bandwidth_meV": null, "mean_spins_with_what_they_induce_μB": {"Mn": 5.0}, "chief_couplings": [{"pair": "Mn–Mn", "distance_Å": 6.98, "neighbours": 2, "J_meV": -0.12}, {"pair": "Mn–Mn", "distance_Å": 7.07, "neighbours": 2, "J_meV": -0.03}, {"pair": "Mn–Mn", "distance_Å": 7.07, "neighbours": 2, "J_meV": 0.02}]}, "structure": {"cell": {"a": 6.975, "b": 6.385, "c": 12.627, "beta": 92.87}, "sites": [["Mn", "2a", 0, 0.2492, 0], ["Ga", "2a", 0.1618, 0.0712, 0.2382], ["Ga", "2a", 0.5633, 0.4327, 0.0415], ["Cl", "2a", 0.0539, 0.3871, 0.1921], ["Cl", "2a", 0.1664, 0.0707, 0.577], ["Cl", "2a", 0.2967, 0.4327, 0.9383], ["Cl", "2a", 0.4299, 0.0724, 0.3241], ["Cl", "2a", 0.5391, 0.4073, 0.6871], ["Cl", "2a", 0.6729, 0.1084, 0.0588], ["Cl", "2a", 0.7957, 0.4332, 0.4475], ["Cl", "2a", 0.9282, 0.0874, 0.8188]], "relaxed_in": "r²SCAN+U+rVV10 (U = 1.7 eV on Mn)", "starting_structure": "a calculated one from the Materials Cloud three-dimensional crystals database, as copied in the data set Massive Atomic Diversity"}, "ground_state": {"method": "r²SCAN+U+rVV10", "program": "dft", "energy_above_hull_meV_per_atom": 0, "magnetic_order": "ferromagnetic", "kind_of_order_is_decided_in_this_method": false}, "notes_on_the_results": {"notes": ["They are fitted to E = −Σ J e·e over pairs of unit vectors, so a positive J favours parallel spins. There are 4 couplings, out to 7.1 Å, which take in those of longer bonds. Of the couplings, 1 is too small to tell from none, and taken as none. The fit misses the energies by 0.01 meV per spin, where those energies span 0.33 meV per spin. One of the orders lies 0.30 meV per spin below the calculated order.", "All of one atom's couplings add up to: Mn −0.24 meV.", "Cooled in UppASD, the model ends in another collinear order, 0.29 meV per spin below this order. In that state the Mn–Mn pairs at 6.98 Å that are parallel in this order have a mean cosine of −1.00, and the Mn–Mn pairs at 7.07 Å that are parallel in this order have a mean cosine of 0.00.", "In a classical Monte Carlo (UppASD) the cooled state orders at 0.78 K, against 1.3 K in mean field. Since that state isn't the collinear order that was calculated, neither of its temperatures is given as a value.", "The remaining notes are on the crystal's structure and ground state.", "The magnetic order is undecided, since the lowest states are too close to rank with confidence."]}, "run_times": {"this_property": ["r²SCAN+U+rVV10 single point, 11 runs (spin-polarised): from 15 s (22 atoms, 18 k-points) to 29 s (44 atoms, 8 k-points) on 16 vCPUs (AMD EPYC), summing to 3.7 min.", "UppASD, classical Heisenberg Monte Carlo temperature scan with the model's ground state (2 spins and 6 couplings per cell, supercells of some thousands of spins): 33 s on 16 vCPUs (AMD EPYC).", "Together these used 68 vCPU-minutes."]}}